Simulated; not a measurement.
{"formula": "La3Rh2Cu2Si4", "space_group": "Immm", "property": "plasma frequency and Fermi velocity", "method": {"name": "r²SCAN", "program": "The DFT code and BoltzTraP2 26.3.1", "known_error": "In our tests on 28 metals, its plasma frequencies missed the measured ones by 13% in the median and were mostly too high, most of all in the magnets Fe and FeSn, at 1.7 and 2.6 times the measured."}, "notes": ["BoltzTraP2 interpolated the bands from 507 irreducible k-points. The sums over the Fermi surface are at 300 K, without spin–orbit coupling. The plasma frequency is Drude's, unscreened. All electrons are taken to have one mean free path λ, which isn't calculated. Correlations that make electrons heavier are left out."], "structure": {"cell": {"a": 4.148, "b": 4.228, "c": 24.362}, "sites": [["La", "2a", 0, 0, 0], ["La", "4j", 0.5, 0, 0.147], ["Rh", "4i", 0, 0, 0.2491], ["Cu", "4j", 0.5, 0, 0.4024], ["Si", "4i", 0, 0, 0.45], ["Si", "4j", 0.5, 0, 0.3013]], "relaxed_in": "r²SCAN", "starting_structure": "a calculated one from the Open Quantum Materials Database"}, "values": {"plasma_frequency_eV": 3.25, "rms_fermi_velocity_1e5_m_per_s": 3.86, "resistivity_times_mean_free_path_1e-16_ohm_m2": 19.0, "lowest_plasma_frequency_eV": 3.15, "highest_plasma_frequency_eV": 3.35, "resistivity_times_mean_free_path_along_best_axis_1e-16_ohm_m2": 17.2, "resistivity_times_mean_free_path_along_worst_axis_1e-16_ohm_m2": 22.5}, "ground_state": {"method": "r²SCAN", "program": "dft", "energy_above_hull_meV_per_atom": 0, "magnetic_order": "none"}, "notes_on_the_results": {"notes": ["The plasma frequency is 3.35 eV along a, 3.24 along c and 3.15 along b, with a root mean square of 3.25. On their own k-mesh, these sums have 0.53 states per eV and atom at the Fermi level.", "The resistivity times λ is 17.2 × 10⁻¹⁶ Ω m² along a, 17.9 along b and 22.5 along c, with a harmonic mean of 19.0."]}, "run_times": {"this_property": ["r²SCAN single point with band energies, 5 runs (11 atoms, 200 k-points): from 11 s (bands at 82 k-points) to 32 s (bands at 507 k-points) on 16 vCPUs (AMD EPYC), summing to 1.7 min.", "BoltzTraP2, band interpolation and Boltzmann transport, 3 runs (11 atoms, 7 bands): from 3 s (82 irreducible k-points) to 4 s (507 irreducible k-points) on 4 vCPUs (AMD EPYC), summing to 10 s.", "Together these used 27 vCPU-minutes."]}}